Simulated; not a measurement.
{"series": "cyclo[C(CH3)CH2CH2CH2CH2]* → cyclo[C(CH3)CH2CH2CH2CH]* + H*, on the clean faces of conductors", "what_changes": "the face", "about": "These values are gathered from the members' own records, and the series may have further members that aren't given here. A pair of members is compared in the methods that have both. The methods disagree on it if two put it in opposite orders, each by more than any stated margin, and it's otherwise too close to tell if one is within that margin. Signs are counted likewise. A percentage is null where the mean size is within the margin. Agreement between methods doesn't show that they're right.", "quantities": [{"quantity": "the reaction's energy, in eV", "methods_and_checks": ["Plane-wave PAW DFT. rev-vdW-DF2 made the structures and vibrations, from starts that learned potentials proposed, and r²SCAN+rVV10, optB88-vdW and RPBE are single points on those structures. optB88-vdW is close kin to rev-vdW-DF2, so their agreement shows little, and RPBE has no dispersion, so it binds large fragments too weakly. A star marks what is adsorbed. Each fragment is alone in its cell on a clean face, where a film that grows is crowded and rough. Energies are electronic, with no zero-point energy unless they say so. Against 9 binding energies of H, O and small molecules on Ru, Rh and Ir, derived from measurements, the mean absolute error was 0.33 eV (29% of the mean size) in rev-vdW-DF2, 0.49 (43%) in r²SCAN+rVV10, 0.33 (29%) in optB88-vdW and 0.29 (25%) in RPBE. In rev-vdW-DF2, all of them were too strong. RPBE's error is mostly that of NH₃ and two alkanes, which it binds too weakly or not at all. In rev-vdW-DF2, 7 differences between them of over 0.2 eV (0.61 on average) were 25% off, and 100% had the right sign. So rev-vdW-DF2 missed our pass mark (0.2 eV and 25%, with differences under 50% off and 85% right in sign). Trends between faces are barely tested. No measured case had a halogen, a precursor or a large ligand, or was on Mo or a compound."], "members": [{"member": "Al₃Sc(111)", "rev-vdW-DF2": -0.12, "r²SCAN+rVV10": -0.14, "optB88-vdW": -0.17, "RPBE": -0.36}, {"member": "D0₂₃-ZrAl₃(110)", "rev-vdW-DF2": 0.05, "r²SCAN+rVV10": 0.08, "optB88-vdW": 0.03, "RPBE": 0.17}, {"member": "HfN(100)", "rev-vdW-DF2": 0.24, "r²SCAN+rVV10": -0.05, "optB88-vdW": 0.1, "RPBE": 0.16}, {"member": "HfSi(210)", "rev-vdW-DF2": -0.01, "r²SCAN+rVV10": 0.01, "optB88-vdW": -0.03, "RPBE": -0.11}, {"member": "Ir(100)", "rev-vdW-DF2": -0.74, "r²SCAN+rVV10": -0.85, "optB88-vdW": -0.65, "RPBE": -0.53}, {"member": "Ir(111)", "rev-vdW-DF2": -0.42, "r²SCAN+rVV10": -0.49, "optB88-vdW": -0.37, "RPBE": -0.34}, {"member": "Ir(211)", "rev-vdW-DF2": -0.98, "r²SCAN+rVV10": -1.11, "optB88-vdW": -0.9, "RPBE": -0.92}, {"member": "Pt(111)", "rev-vdW-DF2": -0.44, "r²SCAN+rVV10": -0.58, "RPBE": -0.29}, {"member": "PtSi(011)", "rev-vdW-DF2": -0.32, "r²SCAN+rVV10": -0.49, "optB88-vdW": -0.29, "RPBE": -0.32}, {"member": "Rh(100)", "rev-vdW-DF2": -0.54, "r²SCAN+rVV10": -0.65, "optB88-vdW": -0.46, "RPBE": -0.39}, {"member": "Rh(111)", "rev-vdW-DF2": -0.51, "r²SCAN+rVV10": -0.59, "optB88-vdW": -0.43, "RPBE": -0.45}, {"member": "Rh(211)", "rev-vdW-DF2": -0.68, "r²SCAN+rVV10": -0.73, "optB88-vdW": -0.67, "RPBE": -0.62}, {"member": "Ru(0001)", "rev-vdW-DF2": -0.75, "r²SCAN+rVV10": -0.86, "optB88-vdW": -0.6, "RPBE": -0.63}, {"member": "ScSi(010)", "rev-vdW-DF2": 0.23, "r²SCAN+rVV10": 0.26, "optB88-vdW": 0.17, "RPBE": 0.13}, {"member": "ZrSi₂(021)", "rev-vdW-DF2": 0.02, "r²SCAN+rVV10": -0.04, "optB88-vdW": 0.06, "RPBE": 0.22}]}, {"quantity": "the barrier, as the rise from the reactants to the highest of them, the top and the products, in eV", "methods_and_checks": ["Plane-wave PAW DFT. rev-vdW-DF2 made the structures and vibrations, from starts that learned potentials proposed, and r²SCAN+rVV10, optB88-vdW and RPBE are single points on those structures. optB88-vdW is close kin to rev-vdW-DF2, so their agreement shows little, and RPBE has no dispersion, so it binds large fragments too weakly. A star marks what is adsorbed. Each fragment is alone in its cell on a clean face, where a film that grows is crowded and rough. Energies are electronic, with no zero-point energy unless they say so. Against 15 barriers of small molecules on Ru, Rh, Ir and NiAl, derived from measurements (three are those of functionals that match molecular beams, one of them RPBE), the mean absolute error was 0.41 eV (46% of the mean size) in rev-vdW-DF2, 0.50 (55%) in r²SCAN+rVV10, 0.35 (39%) in optB88-vdW and 0.16 (18%) in RPBE. On average rev-vdW-DF2 put the 7 from the gas 0.56 eV (77%) too low, the 5 splittings on the surface 0.29 eV (31%) too low and the 3 recombinations 0.28 eV (22%) too high. In rev-vdW-DF2, 29 differences between them of over 0.2 eV (0.87 on average) were 58% off, and 86% had the right sign. So rev-vdW-DF2 missed our pass mark (0.2 eV and 25%, with differences under 50% off and 85% right in sign). RPBE met it. Trends between faces are barely tested. No measured case had a halogen, a precursor or a large ligand, or was on Mo or a silicide."], "members": [{"member": "Al₃Sc(111)", "rev-vdW-DF2": 0.52, "r²SCAN+rVV10": 0.57, "optB88-vdW": 0.54, "RPBE": 0.49}, {"member": "D0₂₃-ZrAl₃(110)", "rev-vdW-DF2": 1.06, "r²SCAN+rVV10": 1.08, "optB88-vdW": 1.14, "RPBE": 1.13}, {"member": "HfN(100)", "rev-vdW-DF2": 1.16, "r²SCAN+rVV10": 1.26, "optB88-vdW": 1.15, "RPBE": 1.18}, {"member": "HfSi(210)", "rev-vdW-DF2": 0.44, "r²SCAN+rVV10": 0.51, "optB88-vdW": 0.45, "RPBE": 0.48}, {"member": "Ir(100)", "rev-vdW-DF2": 0.23, "r²SCAN+rVV10": 0.21, "optB88-vdW": 0.31, "RPBE": 0.3}, {"member": "Ir(111)", "rev-vdW-DF2": 0.36, "r²SCAN+rVV10": 0.32, "optB88-vdW": 0.44, "RPBE": 0.39}, {"member": "Ir(211)", "rev-vdW-DF2": 0.04, "r²SCAN+rVV10": 0.0, "optB88-vdW": 0.13, "RPBE": 0.08}, {"member": "Pt(111)", "rev-vdW-DF2": 0.52, "r²SCAN+rVV10": 0.47, "optB88-vdW": 0.62, "RPBE": 0.62}, {"member": "PtSi(011)", "rev-vdW-DF2": 1.2, "r²SCAN+rVV10": 1.24, "optB88-vdW": 1.22, "RPBE": 1.14}, {"member": "Rh(100)", "rev-vdW-DF2": 0.11, "r²SCAN+rVV10": 0.09, "optB88-vdW": 0.15, "RPBE": 0.08}, {"member": "Rh(111)", "rev-vdW-DF2": 0.22, "r²SCAN+rVV10": 0.23, "optB88-vdW": 0.25, "RPBE": 0.16}, {"member": "Rh(211)", "rev-vdW-DF2": 0.02, "r²SCAN+rVV10": 0.01, "optB88-vdW": 0.03, "RPBE": 0.04}, {"member": "Ru(0001)", "optB88-vdW": 0.41, "RPBE": 0.26}, {"member": "ScSi(010)", "rev-vdW-DF2": 0.76, "r²SCAN+rVV10": 0.85, "optB88-vdW": 0.74, "RPBE": 0.74}, {"member": "ZrSi₂(021)", "rev-vdW-DF2": 1.29, "r²SCAN+rVV10": 1.44, "optB88-vdW": 1.34, "RPBE": 1.54}]}]}